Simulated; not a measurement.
{"formula": "LiTiS2", "space_group": "P-3m1", "property": "plasma frequency and Fermi velocity", "method": {"name": "r²SCAN", "program": "The DFT code and BoltzTraP2 26.3.1", "known_error": "In our tests on 28 metals, its plasma frequencies missed the measured ones by 13% in the median and were mostly too high, most of all in the magnets Fe and FeSn, at 1.7 and 2.6 times the measured."}, "notes": ["BoltzTraP2 interpolated the bands from 348 irreducible k-points. The sums over the Fermi surface are at 300 K, without spin–orbit coupling. The plasma frequency is Drude's, unscreened. All electrons are taken to have one mean free path λ, which isn't calculated. Correlations that make electrons heavier are left out.", "These are the figures of the magnetic order that is given, and can change much with that order.", "The remaining notes are on the crystal's structure and ground state.", "Without a U, r²SCAN can turn an insulating sulfide or selenide with moments into a metal, as r²SCAN did GaV₄S₈ in our tests, though most such metals had no gap in HSE06 either.", "r²SCAN can give a metal moments that are too large, or that the real one lacks, and can choose the wrong order."], "caution": "The crystal's structure or ground state is in some doubt; see the notes after the results.", "values": {"plasma_frequency_eV": 2.31, "rms_fermi_velocity_1e5_m_per_s": 3.27, "resistivity_times_mean_free_path_1e-16_ohm_m2": 31.6, "lowest_plasma_frequency_eV": 1.15, "highest_plasma_frequency_eV": 2.71, "resistivity_times_mean_free_path_along_best_axis_1e-16_ohm_m2": 23.2, "resistivity_times_mean_free_path_along_worst_axis_1e-16_ohm_m2": 112, "spin_polarisation_of_current_percent": 45}, "structure": {"cell": {"a": 3.479, "c": 6.158}, "sites": [["Li", "1a", 0, 0, 0], ["Ti", "1b", 0, 0, 0.5], ["S", "2d", "1/3", "2/3", 0.2647]], "relaxed_in": "r²SCAN", "starting_structure": "a measured one from the Crystallography Open Database"}, "ground_state": {"method": "r²SCAN", "program": "dft", "energy_above_hull_meV_per_atom": 0, "magnetic_order": "ferromagnetic", "kind_of_order_is_decided_in_this_method": false}, "notes_on_the_results": {"notes": ["The plasma frequency is 2.71 eV in the ab plane and 1.15 along c, with a root mean square of 2.31.", "The resistivity times λ is 23.2 × 10⁻¹⁶ Ω m² in the ab plane and 112 along c, with a harmonic mean of 31.6.", "The mean plasma frequency is 1.96 eV for the majority spin and 1.21 eV for the minority spin, which add in squares. In these sums the two spins have 0.21 and 0.10 states per eV and atom, with root-mean-square velocities of 3.37 and 3.03 × 10⁵ m/s. With one relaxation time, the current's spin polarisation is 45%, in favour of the majority spin.", "The remaining notes are on the crystal's structure and ground state.", "The magnetic order is undecided, since the lowest states are too close to rank with confidence."]}, "run_times": {"this_property": ["r²SCAN single point with band energies, 3 runs (4 atoms, 4,608 k-points, spin-polarised): from 11 s (bands at 348 k-points) to 12 s (bands at 147 k-points) on 16 vCPUs (AMD EPYC), summing to 34 s.", "BoltzTraP2, band interpolation and Boltzmann transport, 2 runs (4 atoms, 4 bands): 4 s (147 irreducible k-points) and 4 s (348 irreducible k-points) on 4 vCPUs (AMD EPYC).", "Together these used 9.6 vCPU-minutes."]}}